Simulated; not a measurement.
{"formula": "RbGaS2", "space_group": "C2/c", "property": "electronic permittivity and Born charges", "method": {"name": "HSE06 perturbation theory, with the ions held, on the structure from r²SCAN+rVV10", "program": "dft", "known_error": "In our tests of HSE06 on 19 crystals without moments, the electronic permittivity was typically 2% from the measured one, and at worst 35% too low."}, "notes": ["The indices and the reflectance, at normal incidence, hold well below the gap and above the vibrations, and the polarisability is by Clausius and Mossotti's relation. A single permittivity is a mean over directions, and the single index and the reflectance follow from the mean electronic permittivity. The principal indices are listed lowest first, and the birefringence is their spread.", "Tensors have x along a and y in the plane of a and b, and a Born tensor is that of the atom at its site's listed position, with a row for each direction of the field. An element's sites are numbered in the structure's order.", "The structure's stability wasn't tested in HSE06.", "The remaining notes are on the crystal's structure and ground state.", "The gap in r²SCAN+rVV10 is typically 20 to 30% too narrow, by our tests."], "caution": "Some of these results are doubtful; see the notes after them.", "values": {"electronic_permittivity": 3.92, "refractive_index": 1.98, "principal_refractive_indices": [1.929, 2.006, 2.006], "birefringence": 0.077, "reflectance_below_the_gap": 0.108, "electronic_polarisability_Å3_per_formula_unit": 12.2, "electronic_permittivity_tensor": [[4.02, 0, 0], [0, 4.02, 0], [0, 0, 3.72]], "born_charges_e": [{"site": "Rb1", "mean": 1.34, "tensor": [[1.28, 0.07, 0], [0.07, 1.28, 0], [0, 0, 1.47]]}, {"site": "Rb2", "mean": 1.26, "tensor": [[1.16, -0.19, 0], [-0.19, 1.16, 0], [0, 0, 1.45]]}, {"site": "Ga1", "mean": 2.37, "tensor": [[2.59, -0.29, -0.29], [-0.29, 2.59, 0.29], [0.06, -0.06, 1.93]]}, {"site": "Ga2", "mean": 2.37, "tensor": [[2.59, 0.3, 0.29], [0.3, 2.59, 0.29], [-0.06, -0.06, 1.93]]}, {"site": "S1", "mean": -1.75, "tensor": [[-1.84, 0, -0.64], [0, -1.8, 0], [-0.34, 0, -1.59]]}, {"site": "S2", "mean": -1.74, "tensor": [[-1.84, 0, 0.64], [0, -1.8, 0], [0.34, 0, -1.59]]}, {"site": "S3", "mean": -1.85, "tensor": [[-1.86, -0.69, 0], [-0.69, -1.86, 0], [0.01, 0, -1.82]]}, {"site": "S4", "mean": -2.0, "tensor": [[-2.12, 0.9, 0], [0.9, -2.12, 0], [0, 0.01, -1.78]]}, {"site": "S5", "mean": -1.75, "tensor": [[-1.8, 0, 0], [0, -1.84, -0.64], [0, -0.34, -1.59]]}]}, "structure": {"cell": {"a": 10.458, "b": 10.457, "c": 15.39, "beta": 99.79}, "sites": [["Rb", "8f", 0.0366, 0.1872, 0.394], ["Rb", "8f", 0.2142, 0.4381, 0.106], ["Ga", "8f", 0.1029, 0.1891, 0.6673], ["Ga", "8f", 0.1441, 0.436, 0.833], ["S", "4e", 0, 0.4325, 0.25], ["S", "4e", 0, 0.9425, 0.25], ["S", "8f", 0.0433, 0.3126, 0.9248], ["S", "8f", 0.2072, 0.0628, 0.5785], ["S", "8f", 0.2449, 0.1876, 0.2496]], "relaxed_in": "r²SCAN+rVV10", "starting_structure": "a measured one from the Crystallography Open Database"}, "ground_state": {"method": "r²SCAN+rVV10", "program": "dft", "energy_above_hull_meV_per_atom": 0, "magnetic_order": "none"}, "notes_on_the_results": {"notes": ["Those differ slightly, which adds to the error of any difference between the runs, and can by itself fail a check.", "The field's k-mesh was a little too coarse. So HSE06's response is corrected by two thirds of the change that r²SCAN shows from that mesh to a converged one, since HSE06's electronic permittivity changed by about that share in our tests. Uncorrected, the mean electronic permittivity is 3.84.", "The remaining notes are on the crystal's structure and ground state.", "Learned potentials relaxed some other structures of this formula and put them higher, and DFT didn't calculate them, so one may still be lower."]}, "run_times": {"this_property": ["HSE06 single point (32 atoms, 4 k-points): 25 s on 16 vCPUs (Intel Xeon).", "HSE06 DFPT permittivity and Born charges with their ground state (32 atoms, 4 k-points): 16 min on 32 vCPUs (Intel Xeon).", "r²SCAN DFPT permittivity and Born charges with their ground state (32 atoms, 4 k-points): 2.9 min on 16 vCPUs (Intel Xeon).", "r²SCAN DFPT permittivity and Born charges with their ground state (32 atoms, 16 k-points, further k-points of its own for the field's response): 64 s on 16 vCPUs (Intel Xeon).", "Together these used 9.9 vCPU-hours."]}}